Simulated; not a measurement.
{"formula": "SnVSe4", "space_group": "C2/m", "property": "electric field gradients and quadrupole couplings", "method": {"name": "r²SCAN+rVV10", "program": "dft", "known_error": "In our tests on 74 crystals, none a known magnet or with a U, 83 quadrupole couplings lay typically 10% from the measured ones, but small ones can be far off, and in four salts with nearly degenerate d orbitals Fe's Mössbauer splittings were mostly 1.6 to 3 times too large."}, "notes": ["The gradients are for atoms at rest. Vzz is the tensor's principal value of largest size. A coupling is the size of eQVzz/h, for the isotope's tabulated quadrupole moment Q (Stone, IAEA, INDC(NDS)-0833, 2021). A site's number counts its element's sites in the structure's order.", "Spin–orbit coupling is left out, which can move the gradients at and beside Sn. In our tests it moved some heavy elements' by next to nothing, and Bi's in Bi₂Se₃ by over half.", "The gradients are those of the magnetic state, whose order, uneven filling of the orbitals or slight distortion can give a site a gradient or an asymmetry that the structure's symmetry forbids. Where it makes a site's atoms differ, the largest is given. An NQR line leaves out the hyperfine field of that order, which would split it.", "The remaining notes are on the crystal's structure and ground state.", "Without a U, r²SCAN+rVV10 can turn an insulating sulfide or selenide with moments into a metal, as r²SCAN did GaV₄S₈ in our tests, though most such metals had no gap in HSE06 either.", "r²SCAN+rVV10 can give a metal moments that are too large, or that the real one lacks, and can choose the wrong order."], "caution": "Some of these results are doubtful; see the notes after them.", "values": {"sites": {"Sn": {"Vzz_1e21_V_per_m2": 2.66, "asymmetry": 0.62}, "V": {"Vzz_1e21_V_per_m2": -4.18, "asymmetry": 0.25, "Vzz_axis": "towards a neighbouring Se", "isotope": "51V", "quadrupole_coupling_size_MHz": 5.26, "highest_NQR_line_MHz": 1.12}, "Se1": {"Vzz_1e21_V_per_m2": 8.24, "asymmetry": 0.98}, "Se2": {"Vzz_1e21_V_per_m2": -15.2, "asymmetry": 0.16}}}, "structure": {"cell": {"a": 13.372, "b": 3.604, "c": 6.596, "beta": 118.59}, "sites": [["Sn", "2a", 0, 0, 0], ["V", "2d", 0, 0.5, 0.5], ["Se", "4i", 0.1256, 0, 0.7763], ["Se", "4i", 0.3692, 0, 0.6818]], "relaxed_in": "r²SCAN+rVV10", "starting_structure": "a calculated one from the Alexandria database"}, "ground_state": {"method": "r²SCAN+rVV10", "program": "dft", "energy_above_hull_meV_per_atom": 77, "magnetic_order": "antiferromagnetic"}, "notes_on_the_results": {"notes": ["By Löwdin's projections, V's d orbitals hold 3.65 electrons, and dxy + dx²−y² − (dxz + dyz)/2 − dz² is −0.27, with z along the axis of Vzz. These counts move charge from anions to cations, so they compare only between sites with like neighbours, and to about 0.03 electron. A positive imbalance makes Vzz more positive, but uneven p orbitals, which aren't counted, often outweigh it.", "At Sn, Se1 and Se2, a coarser mesh of k-points may change the gradient by up to a quarter, or by 0.04 × 10²¹ V/m² where it is small.", "Where the asymmetry is near 1, Vzz's sign and axis say little."]}, "run_times": {"this_property": ["r²SCAN+rVV10 single point with electric field gradients, 2 runs (12 atoms, spin-polarised): 2.3 min (400 k-points) and 2.5 min (735 k-points) on 16 vCPUs (AMD EPYC).", "r²SCAN+rVV10 single point (12 atoms, 384 k-points, spin-polarised): 1.7 min on 16 vCPUs (AMD EPYC).", "Together these used 1.7 vCPU-hours."]}}